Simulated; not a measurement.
{"title": "The residual resistivity of WSi2 (C11b) with N between the sites, 12.2 for each 100 of all its sites", "composition, at.%": {"W": 29.7, "Si": 59.4, "N": 10.8}, "the perfect crystal": "WSi2 (C11b), I4/mmm (139)", "series": ["The residual resistivity of WSi2 (C11b) with N between the sites", "The residual resistivity of WSi2 (C11b) with defects, about 12 for each 100 of all the crystal's sites", "The residual resistivity of conductors with N between the sites, about 12 for each 100 of all the crystal's sites"], "method": "The Kubo–Greenwood formula, summed by our own script on the levels and velocities of plane-wave PAW DFT in VASP 6.6.1, in r²SCAN, PBEsol and LDA, all on structures that PBEsol relaxed at 520 eV on 2×2×2 k-points. Each method has one self-consistent run on each cell, on 8 other inequivalent k-points, at 400 eV, with a Gaussian smearing of 0.1 eV and the PBE PAW datasets N, Si and W. The runs have no spin, and no moments were tried. A periodic cell conducts perfectly by itself, so each one's conductivity, as a mean over directions, was summed with an added scattering rate η of 0.1 to 0.5 eV (a Lorentzian's half width), and fitted to 1/(ρ + aη) + cη. The result is the cells' mean ρ, and the extrapolation is our own. The atoms are at rest, so it leaves out phonons, as well as grain boundaries, surfaces, spin–orbit coupling and localisation beyond the cell.", "structures found by": "Three supercells of different shapes each had 63 W and 126 Si sites. In each, 23 N atoms were put at random, but at least 2.45 Å apart, on images of one place. That place is the lowest that the learned potential PET-MAD found for a lone one, by relaxing it from 8 holes and points between neighbours. Each cell was shaken and relaxed on PET-MAD, and PBEsol then relaxed its atoms and its cell. The disorder is frozen in, and wasn't annealed. We didn't calculate whether the crystal would hold so much, or would hold it in this form, so a real film may instead have other defects, clusters or a second phase.", "our tests": "We compared about 680 of our results with about 3 defects for each 100 sites, in PBEsol, with the dilute limit by another method and program, which they needn't match exactly. In hosts with ample carriers, about 530 defects with no spin gave a median of 0.99 times that limit, with four fifths between 0.78 and 1.22 times, and all between 0.3 and 2.5. Another 70 weak scatterers, whose limit is under 5 µΩ·cm, gave 0.8 to 2.3 times, and 34 that were run with spin 0.2 to 1.9. In semimetals and other hosts with few carriers, 46 gave 0.1 to 3.3 times. That leaves out the cases that we call unresolved and ten whose guests lay in another place, and no larger amount was compared. The functionals share these errors, so their spread is no bound on them.", "lab check": "This method narrowly passed its lab check on crystals. r²SCAN (or PBEsol, for three with moments) was off by a factor of 1.32 on average, where our limit for passing is 1.35, against the measured residual resistivities of 21 crystals with 2 to 26% of vacancies or solutes. It gave 0.6 to 1.3 times the measured value, but 3.5 times for one nitride whose perfect crystal is unstable. It put in the right order all ten pairs that differ only in amount, and whose measured values differ by over 20%. None had interstitials or exchanged atoms, and none was of NiAl, TiN, Ru, Mo, Rh or Ir.", "doubts": ["Some of these results are doubtful; see the notes after them."], "results": {"r²SCAN": {"the residual resistivity, in µΩ·cm": 551, "the same from each cell alone, µΩ·cm": [551, 496, 608], "the same from η of 0.2 to 0.6 eV, µΩ·cm": 547, "the same for the perfect crystal, which should give zero, µΩ·cm": 1.3, "states at the Fermi level, per eV and atom": 0.19, "the perfect crystal's states there": 0.069}, "PBEsol": {"the residual resistivity, in µΩ·cm": 508, "the same from each cell alone, µΩ·cm": [499, 477, 548], "the same from η of 0.2 to 0.6 eV, µΩ·cm": 504, "the same for the perfect crystal, which should give zero, µΩ·cm": 1.2, "states at the Fermi level, per eV and atom": 0.22, "the perfect crystal's states there": 0.073}, "LDA": {"the residual resistivity, in µΩ·cm": 504, "the same from each cell alone, µΩ·cm": [497, 474, 540], "the same from η of 0.2 to 0.6 eV, µΩ·cm": 499, "the same for the perfect crystal, which should give zero, µΩ·cm": 1.2, "states at the Fermi level, per eV and atom": 0.22, "the perfect crystal's states there": 0.074}}, "the methods' range, as % of their mean": 9, "the resistivity over the number of defects for each 100 of all the sites, µΩ·cm": {"r²SCAN": 45, "PBEsol": 42, "LDA": 41}, "each element's rough share of the states at the Fermi level within the atoms' spheres, in r²SCAN, %": {"W": 81, "Si": 14, "N": 5}, "the relaxed cells, in PBEsol": {"density, g/cm³": 9.38, "the perfect crystal's density, g/cm³": 9.95, "swelling over the perfect crystal with as many sites, % by volume (unsure by 0.5 points or more)": 8.3, "a guest's mean number of host atoms within 1.25 times its distance from the second nearest": {"Si": 2.4, "W": 1.8}, "the largest principal strain of any cell against the perfect crystal, at equal volumes, % (unsure by up to 2 points)": 3.2, "rms move of the atoms from their sites, Å": 0.23, "shortest and typical distance from an atom of the first element to the nearest of the second, Å": {"N–N": [2.4, 2.76], "N–W": [2.01, 2.07], "N–Si": [1.7, 1.78], "W–W": [2.83, 3.1], "W–Si": [2.38, 2.52], "Si–Si": [2.31, 2.56]}}, "the first cell": {"vectors, Å": [[-11.549, 4.828, 3.904], [6.75, 9.605, 8.315], [1.441, 8.002, -12.265]], "atoms, Å": [["N", 2.8, 14.58, -2.8], ["N", -3.31, 14.38, 8.87], ["N", 0.02, 8.1, 4.69], ["N", 1.74, 9.5, -2.98], ["N", -0.67, 14.51, 2.79], ["N", -3.41, 17.45, -3.13], ["N", 0.98, 11.16, 2.66], ["N", -3.34, 8.11, -4.88], ["N", -2.56, 12.68, -6.96], ["N", -3.32, 14.4, -5.16], ["N", -8.39, 11.79, -5.85], ["N", -0.94, 11.21, -8.36], ["N", -2.59, 9.81, -6.82], ["N", -1.76, 16.04, -0.92], ["N", -2.71, 4.91, 1.48], ["N", -4.79, 9.59, -3.36], ["N", -0.2, 4.92, -4.82], ["N", -5.52, 16.12, 1.19], ["N", -4.44, 13.05, 6.92], ["N", 3.26, 8.35, -1.09], ["N", 2.53, 14.38, 5.54], ["N", -2.69, 19.18, 1.53], ["N", 2.78, 17.48, -3.01], ["Si", 1.63, 7.95, -9.69], ["Si", 1.76, 7.91, -6.81], ["Si", -3.67, 3.3, 2.71], ["Si", -1.56, 11.23, -6.72], ["Si", -1.56, 4.86, -1.28], ["Si", -0.98, 4.84, 1.53], ["Si", -0.1, 6.55, -5.55], ["Si", 0.05, 6.42, -2.68], ["Si", 1.79, 11.15, -9.56], ["Si", 1.74, 11.21, -6.78], ["Si", 1.67, 4.87, -1.35], ["Si", 1.79, 4.89, 1.36], ["Si", -6.89, 12.83, -5.7], ["Si", -6.61, 12.82, -2.77], ["Si", -6.77, 6.48, 2.48], ["Si", -6.79, 6.44, 5.1], ["Si", -5.06, 7.83, -1.35], ["Si", -4.99, 7.96, 1.24], ["Si", -3.37, 9.83, -5.26], ["Si", -3.17, 9.66, -2.59], ["Si", -3.89, 12.92, -5.88], ["Si", -3.37, 12.78, -2.86], ["Si", -3.52, 6.19, 2.65], ["Si", -1.39, 14.05, -6.86], ["Si", -1.65, 7.97, -1.32], ["Si", -1.67, 7.97, 1.29], ["Si", 0.06, 9.59, -5.44], ["Si", -0.06, 9.68, -2.6], ["Si", 0.03, 12.71, -5.46], ["Si", 0.06, 12.84, -2.76], ["Si", 0.17, 6.6, 2.71], ["Si", 0.21, 6.46, 5.41], ["Si", 1.53, 8.0, -1.42], ["Si", 1.66, 8.19, 1.44], ["Si", 3.28, 9.53, -5.46], ["Si", 3.45, 9.67, -2.55], ["Si", 3.23, 12.87, -5.52], ["Si", 3.39, 12.73, -2.56], ["Si", 3.42, 6.46, 2.73], ["Si", 3.45, 6.44, 5.4], ["Si", -8.18, 11.22, -1.43], ["Si", -8.21, 11.18, 1.13], ["Si", -8.18, 8.0, 6.62], ["Si", -6.73, 16.05, -2.9], ["Si", -6.61, 9.62, 2.57], ["Si", -6.65, 9.62, 5.22], ["Si", -4.94, 11.35, -1.31], ["Si", -4.95, 11.19, 1.23], ["Si", -4.98, 8.0, 6.42], ["Si", -3.42, 15.7, -2.99], ["Si", -3.37, 9.53, 2.6], ["Si", -3.31, 9.47, 5.21], ["Si", -1.67, 11.31, -1.35], ["Si", -1.73, 11.27, 1.26], ["Si", -1.68, 7.91, 6.62], ["Si", 0.04, 15.99, -2.95], ["Si", -0.14, 9.76, 2.58], ["Si", 0.06, 9.79, 5.27], ["Si", 1.64, 11.35, -1.31], ["Si", 1.64, 11.33, 1.09], ["Si", 1.88, 8.14, 6.84], ["Si", 3.75, 16.1, -2.3], ["Si", 3.48, 9.73, 2.86], ["Si", 3.51, 9.63, 5.59], ["Si", 5.09, 11.27, -1.07], ["Si", 5.0, 11.34, 1.54], ["Si", 4.99, 8.05, 6.92], ["Si", 6.62, 16.09, -2.56], ["Si", -6.48, 12.75, 2.56], ["Si", -6.61, 12.88, 5.3], ["Si", -5.02, 14.51, -1.44], ["Si", -4.9, 14.38, 1.47], ["Si", -5.36, 17.67, -1.42], ["Si", -4.79, 17.74, 1.6], ["Si", -4.98, 11.1, 6.59], ["Si", -3.53, 19.16, -2.66], ["Si", -3.34, 12.85, 2.7], ["Si", -3.49, 12.74, 5.33], ["Si", -1.64, 14.37, -1.55], ["Si", -1.53, 14.51, 1.15], ["Si", -1.81, 17.78, -1.01], ["Si", -1.67, 17.66, 1.49], ["Si", -1.73, 11.17, 6.63], ["Si", -0.11, 18.86, -2.76], ["Si", -0.04, 12.66, 2.6], ["Si", -0.03, 12.63, 5.28], ["Si", 1.87, 14.43, -1.2], ["Si", 1.73, 14.4, 1.32], ["Si", 1.76, 17.52, -1.37], ["Si", 1.66, 17.55, 1.28], ["Si", 1.72, 11.14, 6.86], ["Si", 1.76, 11.28, 9.61], ["Si", 3.39, 12.88, 2.88], ["Si", 3.46, 12.77, 5.81], ["Si", 5.13, 14.45, -1.1], ["Si", 4.96, 14.48, 1.45], ["Si", -1.65, 8.29, -9.4], ["Si", -1.57, 8.28, -6.92], ["Si", 5.11, 11.29, 7.08], ["Si", -1.5, 1.67, 1.39], ["Si", 6.67, 12.87, 2.85], ["Si", -0.01, 3.25, -2.65], ["Si", -4.96, 14.74, 6.67], ["Si", -4.95, 14.49, 9.57], ["Si", -3.21, 16.05, 2.89], ["Si", -3.24, 16.12, 5.51], ["Si", -1.74, 20.6, -1.34], ["Si", -1.7, 20.53, 0.97], ["Si", -1.62, 14.34, 6.84], ["Si", -8.38, 4.72, 1.21], ["Si", 0.07, 16.13, 2.5], ["Si", -0.1, 15.9, 5.54], ["Si", -6.82, 3.14, 2.44], ["Si", -5.36, 11.26, -7.04], ["Si", -5.02, 4.72, -1.17], ["Si", -5.33, 4.76, 1.24], ["Si", -3.36, 6.44, -5.52], ["Si", -3.39, 6.49, -2.58], ["Si", -3.15, 19.27, 3.19], ["Si", -9.73, 9.64, -2.74], ["Si", -9.94, 6.52, 2.57], ["Si", -9.85, 6.42, 5.16], ["Si", -8.28, 8.01, -1.46], ["Si", -8.3, 8.05, 1.19], ["Si", -6.57, 9.5, -5.56], ["Si", -6.53, 9.54, -2.71], ["W", 6.73, 9.61, 8.23], ["W", -3.26, 3.27, 0.19], ["W", -2.03, 4.88, -3.92], ["W", 0.0, 6.42, -8.15], ["W", 0.07, 3.24, -0.01], ["W", -9.82, 9.66, -0.05], ["W", -8.35, 4.87, 3.73], ["W", -6.78, 6.34, -0.15], ["W", -5.25, 7.67, -4.12], ["W", -3.84, 9.66, -8.46], ["W", -5.41, 4.81, 3.73], ["W", -3.31, 6.36, 0.02], ["W", -1.45, 8.04, -3.93], ["W", 0.35, 9.53, -8.22], ["W", -1.04, 4.8, 4.06], ["W", 0.11, 6.47, 0.01], ["W", 1.67, 7.85, -4.21], ["W", -8.23, 14.45, -4.22], ["W", 1.85, 4.87, 4.06], ["W", -8.22, 11.27, 3.95], ["W", -8.07, 11.11, -3.93], ["W", -8.29, 8.1, 3.87], ["W", -6.57, 9.58, -0.13], ["W", -5.07, 11.41, -4.42], ["W", -5.1, 8.01, 3.87], ["W", -3.35, 9.6, -0.09], ["W", -1.53, 11.18, -3.98], ["W", -1.89, 7.78, 3.86], ["W", -0.04, 9.62, -0.06], ["W", 1.66, 11.32, -4.14], ["W", 2.02, 8.1, 4.06], ["W", 3.35, 9.86, 0.26], ["W", 4.63, 11.24, -4.23], ["W", -6.37, 12.84, 8.09], ["W", -6.59, 12.88, -0.03], ["W", -5.24, 14.41, -4.12], ["W", -6.58, 9.55, 7.88], ["W", -5.01, 11.21, 3.96], ["W", -3.32, 12.92, -0.04], ["W", -1.51, 14.36, -4.07], ["W", -3.29, 9.45, 7.77], ["W", -1.87, 11.19, 3.96], ["W", -0.03, 12.86, -0.11], ["W", 1.51, 14.44, -4.39], ["W", -0.14, 9.56, 7.78], ["W", 2.07, 11.24, 4.39], ["W", 3.43, 12.88, 0.11], ["W", 4.71, 14.49, -4.01], ["W", 5.0, 17.64, -3.92], ["W", 5.12, 11.33, 4.3], ["W", -4.86, 17.72, 4.2], ["W", -5.03, 14.43, 4.05], ["W", -3.41, 16.06, 0.38], ["W", -3.19, 12.4, 8.35], ["W", -1.91, 14.38, 4.37], ["W", 0.31, 15.97, -0.17], ["W", -0.03, 12.72, 8.1], ["W", 1.38, 14.31, 3.83], ["W", 3.53, 16.16, 0.19], ["W", -3.85, 19.15, -0.22], ["W", -3.27, 16.26, 8.06], ["W", -1.49, 17.58, 4.19], ["W", 0.09, 19.08, -0.06]]}, "notes_on_the_results": {"doubts": ["Above about 300 µΩ·cm, localisation and the functionals' too small gaps matter, so the true value may be far higher.", "The perfect crystal has few or slow carriers, which so few k-points sample poorly, so with few or weak defects the value may be off severalfold.", "A cell changed its shape by 3%, which a film's surroundings might not allow."]}, "run_times": ["relaxations with the learned potential PET-MAD, and not DFT, 5 runs (55 to 212 atoms): 39 to 156 s each on 4 vCPUs (AMD EPYC).", "PBEsol relaxation, in VASP, 5 runs (189 to 212 atoms): 356 to 5,203 s each on 32 vCPUs (AMD EPYC, Intel Xeon).", "r²SCAN single point with optical matrix elements, in VASP, 6 runs (189 to 212 atoms): 620 to 1,754 s each on 32 vCPUs (AMD EPYC, Intel Xeon).", "PBEsol single point with optical matrix elements, in VASP, 6 runs (189 to 212 atoms): 425 to 1,814 s each on 32 vCPUs (AMD EPYC, Intel Xeon).", "LDA single point with optical matrix elements, in VASP, 6 runs (189 to 212 atoms): 498 to 1,400 s each on 32 vCPUs (AMD EPYC, Intel Xeon)."]}